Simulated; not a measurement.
{"formula": "Sc2Ta3Ge4", "space_group": "P2_1/c", "property": "relaxed structure and formation energy", "method": {"name": "r²SCAN", "program": "dft", "known_error": "On alloys and other crystals with few anions or none in our tests, it missed measured formation enthalpies by 0.05 eV per atom and volumes by 1.5% on average. Its competing phases and elements may have used any of our builds. Put on one zero, their energies agreed within 0.13 meV per atom in nine of ten, but about one magnetic run in fifty ended in another state."}, "notes": ["A learned potential took the relaxation's first steps, and DFT finished it. No distortion of lower symmetry was looked for, except any that an order of spins or orbitals brings, so the crystal may be unstable against one.", "The values with spin–orbit coupling rest on a further run, with no atom moved. All the others leave it out.", "The hull is built from a list of measured and predicted phases of these elements, in the same method. Most of those were relaxed by a learned potential and then loosely by DFT, which in a few left the potential's cell as it was.", "In our tests the cohesive energies of 22 transition metals missed by 0.4 eV per atom on average, and a compound carries its elements' errors in proportion.", "The states at the Fermi level are averaged over about 0.1 eV.", "A label such as Ta1 counts that element's sites, in the structure's order.", "The formation energy is relative to hcp Sc (ferromagnetic in r²SCAN, unlike the real metal; the moments lower that metal by about 40 meV per Sc atom), bcc Ta and diamond Ge.", "Our list of phases has no other structure of this formula, so none was compared."], "values": {"formation_energy_eV_per_atom": -0.685, "energy_above_hull_meV_per_atom": 0, "cohesive_energy_eV_per_atom": 5.96, "band_gap_eV": 0.0, "states_at_fermi_level_per_eV_per_atom": 0.39, "unenhanced_sommerfeld_coefficient_mJ_per_K2_per_mol_of_atoms": 0.91, "density_g_per_cm3": 9.78, "volume_Å3_per_atom": 17.42, "magnetic_order": "none", "formation_energy_with_spin_orbit_eV_per_atom": -0.688, "band_gap_with_spin_orbit_eV": 0.0, "states_at_fermi_level_with_spin_orbit_per_eV_per_atom": 0.38, "dimensions_of_bonding": 3, "is_polar": false, "nearest_neighbours_Å": {"Ge–Ge": 2.57, "Ta–Ge": 2.58, "Sc–Ge": 2.74}, "neighbours": {"Sc": "7 Ge at 2.74 to 3.06 Å, 8 Ta at 3.23 to 3.75 Å and 3 Sc (1 at 3.41 and 2 at 3.59 Å)", "Ta1": "6 Ge (2 at 2.70, 2 at 2.72 and 2 at 2.77 Å), 4 Ta (2 at 3.00 and 2 at 3.04 Å) and 4 Sc (2 at 3.29 and 2 at 3.32 Å)", "Ta2": "6 Ge at 2.58 to 2.76 Å, 4 Ta (1 at 3.00, 1 at 3.04 and 2 at 3.55 Å) and 6 Sc at 3.23 to 3.75 Å", "Ge1": "1 Ge at 2.57 Å, 5 Ta at 2.58 to 2.72 Å and 3 Sc (1 at 2.77, 1 at 2.80 and 1 at 3.06 Å)", "Ge2": "4 Ta at 2.59 to 2.77 Å, 1 Ge at 2.69 Å and 4 Sc at 2.74 to 3.01 Å"}, "lowest_mixture_of_other_formulas": [{"formula": "Ta5Ge3", "space_group": "I4/mcm", "share_of_atoms": 0.533, "formation_energy_eV_per_atom": -0.418, "structure_is_from": "our own calculations"}, {"formula": "ScGe", "space_group": "Cmcm", "share_of_atoms": 0.444, "formation_energy_eV_per_atom": -0.895, "structure_is_from": "the Materials Project"}, {"formula": "Ge", "share_of_atoms": 0.022}], "energy_above_that_mixture_meV_per_atom": -65}, "structure": {"cell": {"a": 6.987, "b": 6.986, "c": 6.823, "beta": 109.66}, "sites": [["Sc", "4e", 0.3151, 0.1711, 0.4449], ["Ta", "2a", 0, 0, 0], ["Ta", "4e", 0.2465, 0.6789, 0.2557], ["Ge", "4e", 0.019, 0.1325, 0.636], ["Ge", "4e", 0.4191, 0.5299, 0.6504]], "relaxed_in": "r²SCAN", "before_relaxation": {"source": "a calculated one from the Alexandria database", "space_group": "P2_1/c", "cell": {"a": 7.023, "b": 7.028, "c": 6.859, "beta": 109.71}, "sites": [["Sc", "4e", 0.316, 0.1708, 0.4461], ["Ta", "2a", 0, 0, 0], ["Ta", "4e", 0.2465, 0.6788, 0.2556], ["Ge", "4e", 0.0204, 0.1334, 0.6368], ["Ge", "4e", 0.4188, 0.5294, 0.6511]]}}, "notes_on_the_results": {"notes": ["The relaxed crystal is itself among the listed phases, one from Alexandria.", "No lower state came from starting with parallel spins."]}, "run_times": {"relaxation_and_ground_state": ["The learned potential PET-MAD, first guess at the structure, which DFT may not use (18 atoms): 13 s on 4 vCPUs (AMD EPYC).", "r²SCAN single point, 3 runs (18 atoms): from 12 s (5×5×5 k-mesh, light settings) to 32 s (5×5×5 k-mesh, spin-polarised, light settings) on 4 vCPUs, summing to 66 s.", "r²SCAN single point, 2 runs (18 atoms): 11 s (5×5×5 k-mesh, spin-polarised, light settings) and 15 s (280 k-points) on 16 vCPUs (AMD EPYC).", "r²SCAN relaxation (18 atoms, 150 k-points, 5 steps): 28 s on 16 vCPUs (AMD EPYC).", "r²SCAN single point with band energies (18 atoms, 144 k-points, bands at 234 k-points): 2.1 min on 4 vCPUs (Intel Xeon 6975P-C).", "r²SCAN single point with density of states (18 atoms, 72 k-points, 576-point k-mesh for the density of states): 31 s on 4 vCPUs (Intel Xeon 6975P-C).", "r²SCAN+SOC single point with density of states (18 atoms, 72 k-points, 576-point k-mesh for the density of states): 98 s on 16 vCPUs (AMD EPYC).", "Together these used 56 vCPU-minutes."]}}